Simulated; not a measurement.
{"title": "Selective deposition: binding and first reactions of H₂ [hydrogen] on bare Cu(111)", "notation": "A star marks what is bound to the surface.", "series": [{"series": "Selective deposition: H₂ [hydrogen] on each surface", "what_changes": "the surface"}, {"series": "Selective deposition: each co-reactant on bare Cu(111)", "what_changes": "the co-reactant"}], "method": {"slab": "The slab was cut from the bulk crystal, with 4 atomic layers. The lowest 2 are held at the bulk's places. For this record DFT relaxed all but the 32 held atoms of the slab's 64 (Cu₆₄), in a periodic cell of 10.07 by 10.07 Å at 120° (0.88 nm²) that is 22.5 Å high.", "dft": "Plane-wave PAW DFT, with a cutoff of 510 eV (around which the plane waves fade out), a 4×4 mesh of k-points shifted from Γ by 0.5 and 0.5 of a step, Gaussian smearing of 0.2 eV and a dipole correction. Each gas is one molecule in a box, at the same cutoff. Structures were converged on r²SCAN+rVV10's own forces, to 0.03 eV/Å unless a doubt says otherwise, by our optimiser, in which a learned potential only chooses the next point. Each energy is then a single point with a search for lower electronic states, magnetic ones included. The values in optB88-vdW, rev-vdW-DF2 and RPBE are such single points on r²SCAN+rVV10's structures, and not those methods' own minima or saddles. RPBE has no dispersion term, so can put a state that dispersion binds, as it does a large adsorbed molecule, far too high.", "search_for_poses": "Poses of the whole molecule were proposed by the learned potential PET-MAD-S 1.6.0 and another learned potential, from 208 starts and by brief heating. DFT relaxed 6 of the lowest. The bound state is the lowest that stayed whole, of those and of the reactions' own starts, and a lower one may exist.", "search_for_reactions": "The sorts of reaction were chosen by rule, from the molecule's groups and the face's sites. Each was searched with the potential PET-MAD (PET-MAD-S 1.6, learned from r²SCAN without spin), with D3(BJ) added, from many docked starts at a few sites of each kind and from the lowest poses, by climbing from half-made bonds and by driving them. DFT followed the likeliest paths of the likeliest sorts, going by their tops and by how firmly their products are held. A product is its own path's, and a lower one may lie at another site. A saddle has a negative curvature in DFT, and was followed down on both sides. No barrier was searched for between the gas, the bound state and a path's own start. A lower path, or another reaction altogether, may exist.", "warnings": "The optimiser's points go through the program's interface for dynamics, which can warn of a trajectory's energy whenever the search jumps to an unrelated structure. A real change of electronic state at a given structure shows against its single point, and is then listed as a doubt.", "states": "All of these are r²SCAN+rVV10's, unless a key names another method. An atom's number is its place in the cell, and a bonded neighbour is any atom within about 1.3 times the sum of the covalent radii, which at a saddle can be a mere contact. Energies count from the surface before the step, with any arriving gas far away. An imaginary wavenumber is from DFT's curvature along a direction that the optimiser's model gave, so its size is a lower limit. Where a molecule has no bound empty level, its LUMO is a state of its box. A d band's centre is taken from 10 eV below the Fermi level to 5 eV above. The dipole is the whole cell's, and is positive where its positive end is on top. Lists of vibrations hold the other atoms still, and so can give a smaller imaginary one. Positions are those of the molecule and the atoms that hold it, with the vacuum along +z."}, "known_errors": ["This method's transition states missed our check against measurements: r²SCAN+rVV10 put 18 of 19, mostly of small molecules on silicon and metals, lower against the gas than experiments do, and was off by 0.38 eV on average (76% of their mean size, or 3.7 decades in a rate at 250 °C), and rev-vdW-DF2 by 0.30 eV (59%). A second check judged r²SCAN+rVV10's mean errors by pass marks that we fixed beforehand. Its measurements are mostly of small molecules, and its desorptions mostly of weakly bound ones, near 200 K. The 55 free-energy barriers to desorption from metals were 22% off, mostly too high, which passes, but is no better than guessing one value for all (rev-vdW-DF2 was 30% off, mostly too low, and misses). Without Au and Ag r²SCAN+rVV10's error is 32%, which would miss. The 31 on bare oxides and graphite were 18% off, which passes (rev-vdW-DF2 was 29% off, and misses). The 20 prefactors of desorption were 1.5 decades off, mostly too high, which only just passes, but is no better than guessing one value for all. The 16 free-energy barriers to a first reaction on metals were 26% off, mostly too low, which misses (rev-vdW-DF2 was 26% off, mostly too low, and misses). The 14 free-energy barriers to a layer's decomposition on metals were 51% off, mostly too high, which misses, and is no better than guessing one value for all (rev-vdW-DF2 was 50% off, and misses). The worst was four times too high, in a perfect layer that left its fragments no free site, and 3 more layers gave no value. The 10 chances that a precursor reacts at a collision were 4.2 decades off, too high in 8, which misses, and is no better than guessing one value for all (rev-vdW-DF2 was 4.0 decades off, too high in 8, and misses). About half of those references are our estimates from the dose that saturates a face, whereas the calculation is for its best site. The 12 chances that H₂ or CH₄ reacts at a collision with a metal were 1.6 decades off, too high in 12, which passes (rev-vdW-DF2 was 1.0 decades off, too high in 10, and passes). The 43 full layers' densities were 27% off, which misses. On metals the outcome was right for 42 of 43 molecules that react on heating, and 18 of 27 that leave whole, which misses. Another 5 of its slowest cases hadn't ended. No rate was checked for a precursor of Mo, Ru or Hf, on a native oxide, or for any precursor on a layer.", "In r²SCAN+rVV10, 39 bound states moved by 0.02 eV on average (1% of the binding), and by 0.2 eV at most. The tops of 34 fastest reactions moved by 0.11 eV (11% of the barrier): four were lower by 0.1 to 0.5 eV, and three were higher, the worst by 0.8 and 1.2 eV. Once a slower reaction's top fell by 0.5 eV, which made it the fastest. Both searches share their potentials and their rules for sites, so they can miss the same path.", "Outside the rates, energies are electronic ones, extrapolated to no smearing, with no zero-point, thermal or entropy terms and no spin–orbit coupling. They hold for this slab and coverage, and the slab's size wasn't varied for this case.", "The face is one ideal slab, without steps, defects or impurities other than any that its description names, and it carries one such molecule in each cell.", "These are calculated steps on ideal slabs, and no forecast of whether or where a film grows, even where the methods agree. A rule that we built on such steps called 22 of 50 published cases of selective deposition rightly (44%), where always saying “no selectivity” gets 25."], "binding": {"value": {"quantity": "adsorption energy, which is negative where it binds. With its sign turned it's the barrier to desorption, if none lies in the way of adsorption", "eV": {"r²SCAN+rVV10": -0.04, "optB88-vdW": -0.06, "rev-vdW-DF2": -0.04, "RPBE": 0.02}, "agreement": "The slab's 3 methods with dispersion agree on the sign, and span 0.02 eV, about a value near zero."}, "relaxed_poses_above_the_lowest_in_r²SCAN+rVV10_eV": "0.00, 0.00, 0.01, 0.01, 0.01, 0.01. These are the relaxations' own energies, before any search for a lower magnetic state.", "held_by": "no bond or hydrogen bond, going by distances", "shortest_distances_Å": {"its H to the face's Cu": 2.99}, "states": {"the surface alone": {"bonded_neighbours_Å": {"Cu49": "9 Cu at 2.50 to 2.52", "Cu54": "9 Cu at 2.50 to 2.52"}, "bader_charges_e": {"Cu49": -0.03, "Cu54": -0.03}, "work_function_eV": 4.93, "d_band_centres_from_the_fermi_level_eV": {"Cu49": -2.64, "Cu54": -2.64}, "dipole_e_Å": 0.0}, "the free molecule": {"bonded_neighbours_Å": {"H65": "H66 0.74", "H66": "H65 0.74"}, "bader_charges_e": {"H65": 0.0, "H66": 0.0}, "homo_lumo_gap_eV": {"r²SCAN+rVV10": 10.91}}, "the bound molecule": {"bonded_neighbours_Å": {"Cu49": "9 Cu at 2.50 to 2.52", "Cu54": "9 Cu at 2.50 to 2.52", "H65": "H66 0.74", "H66": "H65 0.74"}, "bader_charges_e": {"Cu49": -0.02, "Cu54": -0.02, "H65": 0.0, "H66": -0.01, "sum over the atoms from the gas": -0.01}, "work_function_eV": 4.89, "dipole_e_Å": 0.03}}, "vibrations": {"method": "r²SCAN+rVV10, harmonic, with imaginary wavenumbers written as negative", "moving_atoms": "H2", "zero_point_energy_less_the_reactants_eV": 0.02, "wavenumbers_per_cm": [4362, 140, 130, 116, 12, -12]}, "positions_Å": "Cu49 -0.01 5.82 12.14; Cu54 1.25 8.00 12.14; H65 0.26 6.16 15.78; H66 0.29 6.34 15.06"}, "reactions": [{"sort": "scission of its H–H bond", "equation": "H₂ → H* + H*", "reacting_bonds": {"where_the_path's_search_began": "with the molecule's H brought to a Cu atom bonded to nine Cu, and its H to a Cu atom bonded to nine Cu", "bonds_to_break": ["H65–H66"], "pairs_that_the_search_drew_together": ["H66–Cu60", "H65–Cu59"]}, "outcome": "One saddle was found on the path. The product has a lower form, which a learned potential found and DFT relaxed, and the way to it wasn't calculated. The reaction energy is that form's.", "values": [{"quantity": "barrier, from the bound molecule to the highest saddle", "eV": {"r²SCAN+rVV10": 0.37, "optB88-vdW": 0.68, "rev-vdW-DF2": 0.57, "RPBE": 0.77}, "agreement": "The slab's 3 methods with dispersion span 0.31 eV, or 84% of r²SCAN+rVV10's value."}, {"quantity": "energy of the highest saddle, from the reactants apart", "eV": {"r²SCAN+rVV10": 0.33, "optB88-vdW": 0.62, "rev-vdW-DF2": 0.53, "RPBE": 0.79}, "agreement": "The slab's 3 methods with dispersion agree on the sign, and span 0.29 eV, or 88% of r²SCAN+rVV10's value. RPBE, without dispersion, has the same sign as r²SCAN+rVV10."}, {"quantity": "reaction energy with all the products on the surface, from the reactants apart", "eV": {"r²SCAN+rVV10": -0.73, "optB88-vdW": -0.28, "rev-vdW-DF2": -0.38, "RPBE": -0.1}, "agreement": "The slab's 3 methods with dispersion agree on the sign, and span 0.45 eV, or 62% of r²SCAN+rVV10's value. RPBE, without dispersion, has the same sign as r²SCAN+rVV10."}], "states": [{"state": "the path's start", "is": "a minimum", "energy_eV": 0.03, "lengths_Å": {"H65–H66": 0.77, "H66–Cu60": 1.97, "H65–Cu59": 3.03}, "bonded_neighbours_Å": {"Cu59": "9 Cu at 2.48 to 2.54", "Cu60": "9 Cu at 2.54 to 2.56", "H65": "H66 0.77", "H66": "H65 0.77"}, "bader_charges_e": {"Cu59": -0.04, "Cu60": 0.08, "H65": 0.0, "H66": 0.0, "sum over the atoms from the gas": 0.0}, "work_function_eV": 4.65, "dipole_e_Å": 0.14}, {"state": "the saddle", "is": "a saddle", "energy_eV": 0.33, "lengths_Å": {"H65–H66": 0.91, "H66–Cu60": 1.78, "H65–Cu59": 2.2}, "imaginary_wavenumber_per_cm": 392, "bonded_neighbours_Å": {"Cu59": "9 Cu at 2.48 to 2.57", "Cu60": "H65 1.78, H66 1.78, 9 Cu at 2.51 to 2.56", "H65": "H66 0.91, Cu60 1.78", "H66": "H65 0.91, Cu60 1.78"}, "bader_charges_e": {"Cu59": -0.02, "Cu60": 0.08, "H65": -0.06, "H66": -0.06, "sum over the atoms from the gas": -0.12}, "work_function_eV": 4.72, "dipole_e_Å": 0.1}, {"state": "the path's end", "is": "a minimum", "energy_eV": -0.35, "lengths_Å": {"H65–H66": 2.01, "H66–Cu60": 1.81, "H65–Cu59": 1.61}, "bonded_neighbours_Å": {"Cu59": "H65 1.61, 9 Cu at 2.46 to 2.57", "Cu60": "H65 1.80, H66 1.81, 9 Cu at 2.45 to 2.62", "H65": "Cu59 1.61, Cu60 1.80, Cu64 1.81", "H66": "Cu61 1.61, Cu64 1.80, Cu60 1.81"}, "bader_charges_e": {"Cu59": 0.07, "Cu60": 0.17, "H65": -0.27, "H66": -0.27, "sum over the atoms from the gas": -0.54}, "work_function_eV": 4.9, "dipole_e_Å": 0.02, "other_bonds_since_the_reactants": "Cu60–H65, Cu61–H66, Cu64–H65 and Cu64–H66 formed"}, {"state": "the settled product", "bonded_neighbours_Å": {"Cu59": "H65 1.73, 9 Cu at 2.51 to 2.54", "Cu60": "H65 1.72, H66 1.73, 9 Cu at 2.51 to 2.59", "H65": "Cu60 1.72, Cu55 1.72, Cu59 1.73", "H66": "Cu61 1.72, Cu57 1.72, Cu60 1.73"}, "bader_charges_e": {"Cu59": 0.08, "Cu60": 0.19, "H65": -0.3, "H66": -0.3}, "work_function_eV": 4.91, "dipole_e_Å": 0.01}], "vibrations_at_its_top": {"method": "r²SCAN+rVV10, harmonic, with imaginary wavenumbers written as negative", "moving_atoms": "H2", "zero_point_energy_less_the_reactants_eV": -0.0, "wavenumbers_per_cm": [2106, 1041, 637, 307, 290, -389]}, "positions_Å": {"the saddle": "Cu59 7.54 1.42 12.13; Cu60 6.27 3.64 12.19; H65 7.43 3.17 13.45; H66 7.45 4.08 13.45", "the settled product": "Cu55 5.03 1.46 12.17; Cu57 5.03 5.82 12.17; Cu59 7.54 1.46 12.17; Cu60 6.29 3.63 12.25; Cu61 7.54 5.82 12.17; H65 6.28 2.16 13.13; H66 6.29 5.12 13.12"}}], "rates": {"about": "Rates are by transition-state theory, from each named method's energies on r²SCAN+rVV10's structures, with a value for each temperature. The spread is the range of the methods' logarithms. rev-vdW-DF2 and optB88-vdW are close kin, so their agreement shows little. Gases are ideal, with their translation, rigid rotation, symmetry number and spin. Calculated vibrations are r²SCAN+rVV10's harmonic ones, of the whole molecule and of the surface's light atoms that it engages. A small imaginary one counts as real, and any under 50 cm⁻¹ is raised to that. Every site is taken to cover 0.2 nm², to match the calculated one, to ignore its neighbours and to trap each molecule that strikes it while it's empty. Desorption follows from that by detailed balance. “At once” marks a constant over kT/h, about 10¹³ s⁻¹, where this theory fails and no spread is given. A reaction's rate is how fast an unreacted site is converted for good, if that were its only reaction. A product can fall back until its by-product leaves, or until a further step uses it up, which is assumed to take a second. Only the time that a site spends unreacted is counted, so a rate can exceed that step's. An H atom that splits off an arriving molecule on a metal is assumed not to return. The rate includes the wait for a molecule, so it can't exceed the collisions, and methods that all reach that limit may still differ on the barrier. Tunnelling, other conformers and a weakly bound molecule's free gliding are left out, so the spread isn't the whole error. These are single steps on an ideal face, and not rates of growth.", "celsius": [150, 250, 350, 450], "gas_pressure_Pa": 10, "log10_collisions_with_a_site_per_second": [5.3, 5.2, 5.2, 5.1], "the_whole_molecule": {"vibrations": "calculated", "entropy_of_adsorption_J_per_mol_K_at_250_C_and_1_bar": -46, "desorption": {"log10_prefactor_per_second_at_250_C": 11.4, "log10_rate_constant_per_second": {"r²SCAN+rVV10": [11.9, 11.8, 11.7, 11.7], "rev-vdW-DF2": [12.0, 11.9, 11.8, 11.7], "optB88-vdW": [11.8, 11.7, 11.6, 11.6], "spread": [0.2, 0.2, 0.2, 0.1]}}, "log10_share_of_sites_taken_if_it_did_not_react": {"r²SCAN+rVV10": [-6.6, -6.6, -6.6, -6.5], "rev-vdW-DF2": [-6.7, -6.7, -6.6, -6.6], "optB88-vdW": [-6.5, -6.5, -6.5, -6.4], "spread": [0.2, 0.2, 0.1, 0.2]}}, "reactions": [{"equation": "H₂ → H* + H*", "note": "By r²SCAN+rVV10 at 150 °C its H could return within a second, so its rate holds only if that H is carried off.", "vibrations": "calculated", "over_its_transition_state_from_the_bound_molecule": {"log10_prefactor_per_second_at_250_C": 9.6, "arrhenius_activation_energy_eV_at_250_C": {"r²SCAN+rVV10": 0.28, "rev-vdW-DF2": 0.47, "optB88-vdW": 0.58}, "log10_rate_constant_per_second": {"r²SCAN+rVV10": [6.3, 7.0, 7.4, 7.7], "rev-vdW-DF2": [4.0, 5.1, 5.8, 6.3], "optB88-vdW": [2.7, 4.0, 4.9, 5.6], "spread": [3.6, 3.0, 2.5, 2.1]}}, "log10_reverse_rate_constant_per_second": {"r²SCAN+rVV10": [1.6, 4.0, 5.6, 6.8], "rev-vdW-DF2": [3.3, 5.4, 6.8, 7.8], "optB88-vdW": [3.5, 5.5, 6.9, 7.9], "spread": [1.9, 1.5, 1.3, 1.1]}, "log10_chance_that_a_colliding_molecule_reacts_before_it_leaves": {"r²SCAN+rVV10": [-5.6, -4.9, -4.4, -4.0], "rev-vdW-DF2": [-7.9, -6.8, -6.0, -5.4], "optB88-vdW": [-9.1, -7.7, -6.7, -6.0], "spread": [3.5, 2.8, 2.3, 2.0]}, "log10_rate_per_site_per_second": {"r²SCAN+rVV10": [-0.3, 0.4, 0.8, 1.2], "rev-vdW-DF2": [-2.7, -1.6, -0.8, -0.2], "optB88-vdW": [-3.8, -2.5, -1.6, -0.9], "spread": [3.5, 2.9, 2.4, 2.1]}}]}, "run_times": ["placing of the adsorbate's starts, by geometry alone: 2 s on 4 vCPUs (AMD EPYC).", "relaxations with a learned potential, and not DFT, 2 runs (66 atoms): 1 to 10 s each on one shared H100.", "anneals by molecular dynamics, and relaxations with a learned potential, and not DFT, 2 runs (66 atoms): 37 s each on one shared H100.", "search for poses with the learned potential PET-MAD-S 1.6.0 and D3 (66 atoms): 495 s on 16 vCPUs (AMD EPYC).", "r²SCAN+rVV10 relaxation, with the learned potential PET-MAD choosing the steps, 8 runs (64 to 66 atoms): 68 to 376 s each on 16 vCPUs (AMD EPYC).", "r²SCAN+rVV10 single point, with a search for lower electronic states, 6 runs (64 to 66 atoms): 394 to 523 s each on 16 vCPUs (AMD EPYC).", "r²SCAN+rVV10 relaxation of a molecule in the DFT code, with the learned potential PET-MAD choosing the steps (2 atoms): 15 s on 8 vCPUs (AMD EPYC).", "r²SCAN+rVV10 single point of a molecule in the DFT code, with a search for lower electronic states (2 atoms): 15 s on 8 vCPUs (AMD EPYC).", "search for the step's paths with the learned potential PET-MAD and D3(BJ) (66 atoms): 651 s on 16 vCPUs (AMD EPYC).", "r²SCAN+rVV10 search for saddles and their ends in the DFT code, with the learned potential PET-MAD choosing the steps (66 atoms): 1,433 s on 16 vCPUs (AMD EPYC).", "rev-vdW-DF2 single point, with a search for lower electronic states, 3 runs (64 to 66 atoms): 203 to 288 s each on 16 vCPUs (AMD EPYC).", "optB88-vdW single point, with a search for lower electronic states, 3 runs (64 to 66 atoms): 184 to 308 s each on 16 vCPUs (AMD EPYC).", "RPBE single point, with a search for lower electronic states, 3 runs (64 to 66 atoms): 170 to 279 s each on 16 vCPUs (AMD EPYC).", "rev-vdW-DF2 single point of a molecule in the DFT code, with a search for lower electronic states (2 atoms): 9 s on 8 vCPUs (AMD EPYC).", "optB88-vdW single point of a molecule in the DFT code, with a search for lower electronic states (2 atoms): 10 s on 8 vCPUs (AMD EPYC).", "RPBE single point of a molecule in the DFT code, with a search for lower electronic states (2 atoms): 5 s on 8 vCPUs (AMD EPYC).", "rev-vdW-DF2 single points on 3 structures in the DFT code, with a search for lower electronic states (66 atoms): 843 s on 16 vCPUs (AMD EPYC).", "optB88-vdW single points on 3 structures in the DFT code, with a search for lower electronic states (66 atoms): 788 s on 16 vCPUs (AMD EPYC).", "RPBE single points on 3 structures in the DFT code, with a search for lower electronic states (66 atoms): 593 s on 16 vCPUs (AMD EPYC).", "r²SCAN+rVV10 force constants by finite differences in the DFT code, 3 runs (66 atoms): 327 to 417 s each on 16 vCPUs (AMD EPYC).", "r²SCAN+rVV10 force constants by finite differences in the DFT code (2 atoms): 29 s on 8 vCPUs (AMD EPYC)."]}